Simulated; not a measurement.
{"formula": "CrGeTe3", "space_group": "R-3", "property": "effective masses", "method": {"name": "r²SCAN+rVV10 without spin–orbit coupling or phonons, as the bare bands' conductivity masses, averaged over each edge's carriers at 300 K", "program": "The DFT code and BoltzTraP2 26.3.1", "known_error": "We have no test on magnets, whose masses depend strongly on the functional."}, "notes": ["A carrier's mass is the harmonic mean over directions.", "The distance to the next band is the least at one k-point, among the states within 0.1 eV of the edge.", "A density-of-states mass is that of one band with both spins which would hold as many carriers.", "Spin–orbit coupling on its heavy atoms can change the masses markedly.", "Spin–orbit coupling splits a degenerate valence top, and can make the holes' density-of-states mass lighter.", "The moments are held in their order, which a real crystal may have lost at 300 K. Another order, even of nearly the same energy, can halve or double a heavy mass.", "Coordinates of k are in the reciprocal axes of the conventional cell.", "The remaining notes are on the crystal's structure and ground state.", "Without a U, the gap in r²SCAN+rVV10 of a compound with moments on an open d shell can be several times too narrow.", "With spin–orbit coupling a gap in r²SCAN+rVV10 is usually too narrow, so it needn't be nearer the real one than the gap without.", "r²SCAN+rVV10 can choose the wrong magnetic order, or give one to a crystal that really has none."], "caution": "Some of these results are doubtful; see the notes after them.", "values": {"electron_mass_mₑ": 0.43, "electron_masses_by_direction_mₑ": {"in the ab plane": 0.35, "along c": 0.79}, "electron_density_of_states_mass_mₑ": 0.94, "effective_density_of_conduction_states_at_300_K_per_cm3": 2.3e+19, "conduction_bottom_at": "near k = (0.4, −0.23, 1.32)", "distance_to_the_next_conduction_band_of_its_spin_eV": 0.54, "distance_to_the_conduction_bottom_of_the_other_spin_eV": 0.17, "hole_mass_mₑ": 0.63, "hole_masses_by_direction_mₑ": {"in the ab plane": 0.44, "along c": 5.6}, "hole_density_of_states_mass_mₑ": 1.8, "effective_density_of_valence_states_at_300_K_per_cm3": 6.2e+19, "valence_top_at": "near k = (0, 0, 0.43)", "distance_to_the_next_valence_band_of_its_spin_eV": 0.0, "distance_to_the_valence_top_of_the_other_spin_eV": 0.07}, "structure": {"cell": {"a": 6.875, "c": 20.771}, "sites": [["Cr", "6c", 0, 0, 0.1658], ["Ge", "6c", 0, 0, 0.4427], ["Te", "18f", -0.0029, 0.3671, 0.583]], "relaxed_in": "r²SCAN+rVV10", "starting_structure": "a measured one from the Crystallography Open Database"}, "ground_state": {"method": "r²SCAN+rVV10", "program": "dft", "energy_above_hull_meV_per_atom": 0, "magnetic_order": "ferromagnetic"}, "notes_on_the_results": {"notes": ["Two bands of one spin meet at the valence top.", "HSE06 puts the valence top at Γ, so the holes' masses may differ from these.", "The real crystal may be a metal, without these band edges."]}, "run_times": {"this_property": ["r²SCAN+rVV10 single point with band energies, 7 runs (10 atoms, 196 k-points, spin-polarised): from 22 s (bands at 2 k-points) to 87 s (bands at 320 k-points) on 16 vCPUs, summing to 6.9 min.", "BoltzTraP2, band interpolation and Boltzmann transport (10 atoms, 9 bands, 779 irreducible k-points): 31 s on 4 vCPUs (AMD EPYC).", "Together these used 1.9 vCPU-hours."]}}